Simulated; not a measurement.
{"formula": "MgPd9Sb2", "space_group": "P4/mmm", "property": "Mössbauer parameters", "of": {"nucleus": "121Sb"}, "method": {"name": "r²SCAN", "program": "dft", "known_error": "In our tests its isomer shifts missed 16 measured ones by 0.5 mm/s on average, and its quadrupole couplings missed 83 measured ones of various elements, three of them Sb's, by 10% in the median."}, "notes": ["The parameters are for atoms at rest. Velocities are for the γ ray of 37.13 keV. The coupling is eQVzz, for the ground level's tabulated quadrupole moment Q of −543 mb (Stone, IAEA, INDC(NDS)-0833, 2021).", "The isomer shift is against InSb, from the density at the nucleus by a straight line that is fitted to the measured shifts of 16 sites. In our tests that line put InSb itself at +0.47 mm/s, and not at zero. How well it ranks similar crystals hasn't been tested.", "Spin–orbit coupling is left out, which can move the gradients at and beside Sb. In our tests it moved some heavy elements' by next to nothing, and Bi's in Bi₂Se₃ by over half."], "caution": "Some of these results are doubtful; see the notes after them.", "structure": {"cell": {"a": 3.995, "c": 11.938}, "sites": [["Mg", "1a", 0, 0, 0], ["Pd", "1c", 0.5, 0.5, 0], ["Pd", "2e", 0, 0.5, 0.5], ["Pd", "2h", 0.5, 0.5, 0.3356], ["Pd", "4i", 0, 0.5, 0.1647], ["Sb", "2g", 0, 0, 0.3239]], "relaxed_in": "r²SCAN", "starting_structure": "a calculated one from the Alexandria database"}, "values": {"sites": {"Sb": {"isomer_shift_mm_per_s": 0.39, "quadrupole_coupling_mm_per_s": -0.22, "Vzz_1e21_V_per_m2": 0.5, "asymmetry": 0, "Vzz_axis": "along c"}}}, "ground_state": {"method": "r²SCAN", "program": "dft", "energy_above_hull_meV_per_atom": 12, "magnetic_order": "none"}, "notes_on_the_results": {"notes": ["At Sb, a coarser mesh of k-points changes the quadrupole coupling by 0.03 mm/s.", "By Löwdin's projections, Sb's valence shell holds 1.63 s and 3.08 p electrons, of which the p orbital along the axis of Vzz holds 1.03 electrons, and the two across it 1.03 each on average. These counts move charge from anions to cations, so they compare only between sites with like neighbours, and to about 0.03 electron. In our tests an imbalance of under 0.2 electron followed the gradient poorly. In a few test crystals an s electron was worth about −19 mm/s of shift, and a p electron +1."]}, "run_times": {"this_property": ["r²SCAN single point with electric field gradients (12 atoms, 968 k-points): 11 s on 16 vCPUs (AMD EPYC).", "r²SCAN single point with electric field gradients (12 atoms, 486 k-points): 28 s on 4 vCPUs (Intel Xeon).", "r²SCAN single point (12 atoms, 486 k-points): 61 s on 4 vCPUs (AMD EPYC).", "Together these used 8.9 vCPU-minutes."]}}